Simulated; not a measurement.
{"formula": "CsPdUS3", "space_group": "Cmcm", "property": "magnetic ordering temperature, exchange couplings and magnons", "method": {"name": "r²SCAN linear response, with a classical Monte Carlo", "program": "The DFT code and UppASD 6.0.2", "known_error": "Our tests had too few crystals with such spins to give its error."}, "notes": ["The spins are turned slightly, with all the electrons free to relax, and the energy is mapped on E = −Σ J e·e over pairs of unit vectors, so a positive J favours parallel spins.", "The response is on a k-mesh of 48 points, with 252 empty bands and a smearing of 0.05 eV.", "The Curie–Weiss temperature is much rougher than an ordering temperature, and can have the wrong sign where couplings compete.", "With the same couplings, quantum spins S would have mean-field and Curie–Weiss temperatures (S + 1)/S times as large as these classical ones.", "The remaining notes are on the crystal's structure and ground state.", "A partly filled 5f shell has several states in r²SCAN, and a calculation can end in one that is up to 0.1 eV per atom above the lowest, with another gap and another ranking of the magnetic orders.", "The ground state's moments on uranium are the spins alone, without the orbital moments that spin–orbit coupling brings. The real moments on uranium, and their order, may be quite different, or they may vanish.", "r²SCAN puts the filled 5f levels of uranium too high and the empty ones too low, so the real gap may be much wider than r²SCAN's.", "The ground state's two gaps alone don't show whether spin–orbit coupling has inverted the bands.", "With spin–orbit coupling a gap in r²SCAN+rVV10 is usually too narrow, unless the bands are inverted, so it needn't be nearer the real one than the gap without.", "r²SCAN+rVV10 can choose the wrong magnetic order, or give one to a crystal that really has none."], "caution": "Some of these results are doubtful; see the notes after them.", "values": {"neel_temperature_K": null}, "structure": {"cell": {"a": 4.009, "b": 15.009, "c": 10.23}, "sites": [["Cs", "4c", 0, 0.2586, 0.25], ["Pd", "4c", 0, 0.5407, 0.25], ["U", "4a", 0, 0, 0], ["S", "4c", 0, 0.9489, 0.25], ["S", "8f", 0, 0.384, 0.5426]], "relaxed_in": "r²SCAN+rVV10", "starting_structure": "a calculated one from the Open Quantum Materials Database"}, "ground_state": {"method": "r²SCAN+rVV10", "program": "dft", "energy_above_hull_meV_per_atom": 0, "magnetic_order": "antiferromagnetic"}, "notes_on_the_results": {"notes": ["Because of the f moments of U, none of the figures below is given as a value.", "In this calculation it is an insulator, with a gap of 0.49 eV. That is judged on a k-mesh, between whose points so narrow a gap may close. Its spins are U 1.14 μB, with what they induce around them. Spin–orbit coupling is left out, and the functional describes the f moments of U badly, so what follows may be far from the truth.", "The chief couplings in meV, each with the first atom's number of such neighbours and how their spins lie: U–U −5.37 (2 at 4.01 Å, opposed), −4.37 (2 at 5.11 Å, opposed), +1.53 (4 at 6.50 Å, parallel), −0.49 (2 at 8.02 Å, parallel), −0.04 (4 at 9.62 Å, half opposed).", "All of one atom's couplings add up to: U +24.7 meV. In such a sum each counts as positive where it favours this order. The model fades them out between 7 and 14 Å, and each sum is of the faded ones, though the chief couplings are given whole. In the model, parallel spins lie 20 meV per spin above this order, with the structure held.", "In the model this order is stable against every small turn, so no spiral, canting or other order lies lower.", "In a classical Monte Carlo (UppASD) it orders at 42 K, against 95 K in mean field. In one direction its order has next to no stiffness, since its layers or chains are hardly coupled or since couplings cancel, and a lone layer or chain of such spins never quite orders. So the Monte Carlo's figure is only an estimate: the temperature at which the order spreads across the finite sample that was simulated, or across one of its layers. Whether and where the real crystal orders would depend on its anisotropy and on quantum fluctuations, which are left out. The Curie–Weiss temperature is −58 K for these classical spins.", "Magnons, by UppASD's linear spin-wave theory without anisotropy: their band is 56 meV wide, and long waves travel at 23 km/s in the fastest direction. The long waves' speed in the slowest direction couldn't be settled.", "In our tests this response put near neighbours' couplings up to about 4 meV too far in favour of the order that it started from. With couplings as weak as these, that can decide whether the order is stable, and raise its temperature and its magnons' energies and speeds."]}, "run_times": {"this_property": ["r²SCAN single point (24 atoms, 36 k-points, spin-polarised, light settings): 32 s on 16 vCPUs (Intel Xeon).", "r²SCAN single point with exchange couplings (24 atoms, 48 k-points, spin-polarised): 12 min on 32 vCPUs (Intel Xeon).", "UppASD, classical Heisenberg Monte Carlo temperature scan with the model's ground state and spin waves (4 spins and 148 couplings per cell, supercells of some thousands of spins): 28 s on 16 vCPUs (AMD EPYC).", "Together these used 6.9 vCPU-hours."]}}